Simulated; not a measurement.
{"material": "WIr₃ on AlN(000-1)", "family": "contacts to nitride semiconductors", "design": {"semiconductor": "AlN", "face": "(000-1)", "contact": "WIr3"}, "name": "WIr₃ on AlN(000-1)", "semiconductor": "AlN", "semiconductor_face": "(000-1)", "contact": "WIr3", "contact_structure": "relaxed from COD 1538094", "contact_space_group": "P6_3/mmc", "spin": "none, so any magnetic order is left out", "terminating_element": null, "segregated_element": null, "method": "Periodic cells of alternating semiconductor and contact, each with two interfaces and its own orientation of the contact, which takes the strain. The learned potential PET-MAD chose each cell's endings and arrangement. Our DFT code then relaxed all but the semiconductor's middle in r²SCAN (PAW, 480 eV). A barrier joins r²SCAN's Fermi level to the bulk's HSE06 band edges through the electrostatic potential in that middle, with spin–orbit coupling in the valence edge. It is the named face's, and the interface energy is the mean of that face's and the opposite one's. The interface energy is against the bulk semiconductor and the strained contact, whose strain energy is the learned potential's, at the chemical potentials given, which are in the middle of any range that is left free, and against the pure element for any added atoms. That with no reservoir has each cell at the potentials that favour it least, of those that the two crystals allow. A relaxation has settled once its forces are under 0.12 eV/Å and the next step promises under 0.03 eV, or once they are under 0.35 eV/Å and two steps have gained under 0.03 eV.", "check_against_measurements": {"summary": "This method failed its comparison with measurements on such contacts. Against published electron barriers of 13 contacts on GaN and AlN, it was 1.16 eV off (root mean square), though studies of n-type and p-type layers differ by more than that among themselves. Within one study, the difference between two contacts was 1.00 eV off, which is worse than the 0.42 eV of predicting none. AlGaN₂, BN, most compounds and interface energies are unchecked. That comparison came before the search was made to favour stoichiometric faces, and a rerun of most of its cases was still worse than predicting none. The calculated gaps of GaN and AlN are 3.15 and 5.61 eV, against a measured 3.43 (Liu et al., MRS Proceedings) and 6.02 (Physical Review B 82, 075208, 2010). So these values are this method's, and aren't known to be a real contact's.", "properties": {}}, "notes": ["with one cell, the barrier is that of the arrangement found, and another search could give a different one", "on this polar face the barrier is rough, as the potential's slope in the semiconductor's middle is followed in a straight line to the face", "every interface is clean and at 0 K; the search lets the outer 3 to 4 Å of each crystal mix, which for a reactive metal can take up most or all of the contact, as that may be only 11 Å thick", "the search is short and can miss the lowest arrangement, and the barriers have no image lowering or band bending", "the k-mesh is shifted to leave out the zone's centre, so states at a band's very edge aren't sampled; a negative barrier means that the Fermi level lies in the band, and its size is rough", "VASP supplied the band edges' small steps from the k-mesh to the true extrema, and the spin–orbit shift", "in choosing the cells, any more or less N than a stoichiometric face has was priced at whichever end of the semiconductor's range of chemical potentials favours it least", "the search could add or remove outer atoms, so the element that meets the contact needn't be the one that usually ends this face"], "electron_barrier_eV": 2.42, "hole_barrier_eV": 3.19, "hse06_band_gap_eV": 5.61, "interface_energy_J_per_m2": 2.66, "interface_energy_with_no_reservoir_J_per_m2": 2.67, "values_are": "means over the cells", "cells_without_a_result": 0, "barrier_standard_error_eV": 0.27, "barrier_standard_error_is": "from the 0.27 eV by which such a contact's cells usually scatter", "chemical_potentials_against_the_elements_eV": {"Al": -1.63, "N": -1.63, "W": -0.73, "Ir": -0.24}, "cells": [{"contact_face": "(0001)", "contact_strains_percent": [-2.3, -2.3], "area_angstrom2": 25.1, "formula": "Al27Ir18N27W6", "electron_barrier_eV": 2.42, "hole_barrier_eV": 3.19, "interface_energy_J_per_m2": 2.66, "rough_electron_barrier_at_the_opposite_face_eV": 3.31, "k_mesh": [6, 6, 1], "largest_force_eV_per_angstrom": 0.068, "relaxation_settled": true, "thickest_mixed_layer_angstrom": 0.0, "contact_atoms": 24, "contact_atoms_over_3.6_angstrom_from_the_semiconductors": 16, "structure_from_the_learned_potential": {"lattice_angstrom": [[4.659, 2.69, 0.0], [-4.659, 2.69, 0.0], [1.548, 0.913, 36.145]], "species": ["W", "Ir", "Ir", "Ir", "W", "Ir", "Ir", "Ir", "Al", "Al", "Al", "N", "N", "N", "Al", "Al", "Al", "N", "N", "N", "Al", "Al", "Al", "N", "N", "N", "Al", "Al", "Al", "N", "N", "N", "Al", "Al", "Al", "N", "N", "N", "Al", "Al", "Al", "N", "N", "N", "Al", "Al", "Al", "N", "N", "N", "Al", "Al", "Al", "N", "N", "N", "Al", "Al", "Al", "N", "N", "N", "W", "Ir", "Ir", "Ir", "Ir", "Ir", "Ir", "W", "Ir", "Ir", "Ir", "W", "Ir", "Ir", "Ir", "W"], "cartesian_positions_angstrom": [[-3.101, 3.57, -14.917], [-0.768, 4.916, -14.965], [-0.775, 2.225, -14.964], [1.554, 3.564, -14.962], [0.004, 3.572, -12.78], [0.012, 0.876, -12.74], [-2.324, 2.234, -12.738], [2.328, 2.221, -12.736], [1.589, 2.652, -10.296], [0.016, 0.048, -10.295], [-1.604, 2.679, -10.298], [-0.0, 3.585, -9.775], [3.106, 3.586, -9.643], [1.553, 0.896, -9.607], [-0.0, 3.586, -7.788], [-1.553, 0.897, -7.747], [-3.106, 3.586, -7.73], [1.544, 2.699, -7.177], [-1.54, 2.693, -7.176], [-0.004, 5.366, -7.177], [-1.547, 2.691, -5.269], [-0.001, -0.006, -5.269], [1.549, 2.694, -5.269], [1.553, 0.896, -4.689], [-1.553, 0.896, -4.685], [-0.001, 3.586, -4.675], [1.553, 0.897, -2.781], [-1.553, 0.897, -2.781], [0.0, 3.586, -2.781], [-1.553, 2.69, -2.193], [0.0, 0.0, -2.193], [1.553, 2.69, -2.193], [-1.553, 2.69, -0.294], [0.0, 0.0, -0.294], [1.553, 2.69, -0.294], [1.553, 0.897, 0.294], [-1.553, 0.897, 0.294], [0.0, 3.586, 0.294], [1.553, 0.897, 2.193], [-1.553, 0.897, 2.193], [0.0, 3.586, 2.193], [-1.553, 2.69, 2.781], [0.0, 0.0, 2.781], [1.553, 2.69, 2.781], [-1.552, 2.688, 4.67], [0.002, 0.0, 4.67], [1.553, 2.69, 4.67], [1.555, 0.897, 5.284], [-1.553, 0.893, 5.285], [-0.002, 3.587, 5.284], [3.106, 3.581, 7.164], [1.558, 0.899, 7.164], [-0.005, 3.589, 7.164], [-1.552, 2.678, 7.79], [1.542, 2.695, 7.79], [0.01, 0.006, 7.79], [-1.55, 2.622, 9.663], [0.059, 0.034, 9.662], [1.496, 2.72, 9.664], [3.102, 3.509, 10.259], [-3.036, 3.618, 10.261], [-0.064, 3.627, 10.261], [3.11, 1.793, 11.907], [-3.806, 3.168, 12.329], [-1.56, 1.709, 12.331], [0.713, 3.183, 12.331], [3.924, 3.106, 14.471], [-0.816, 3.117, 14.473], [1.561, 1.836, 14.474], [1.555, 4.481, 14.498], [0.782, 0.462, 16.713], [-1.541, 1.78, 16.713], [0.763, 3.129, 16.713], [-1.551, 4.482, 16.709], [-0.77, 0.45, 18.95], [-0.774, 3.132, 18.952], [1.548, 1.796, 18.953], [1.554, 4.483, 18.929]]}, "structure_relaxed_in_r2scan": {"lattice_angstrom": [[4.659, 2.69, 0.0], [-4.659, 2.69, 0.0], [1.533, 0.887, 36.099]], "species": ["W", "Ir", "Ir", "Ir", "W", "Ir", "Ir", "Ir", "Al", "Al", "Al", "N", "N", "N", "Al", "Al", "Al", "N", "N", "N", "Al", "Al", "Al", "N", "N", "N", "Al", "Al", "Al", "N", "N", "N", "Al", "Al", "Al", "N", "N", "N", "Al", "Al", "Al", "N", "N", "N", "Al", "Al", "Al", "N", "N", "N", "Al", "Al", "Al", "N", "N", "N", "Al", "Al", "Al", "N", "N", "N", "W", "Ir", "Ir", "Ir", "Ir", "Ir", "Ir", "W", "Ir", "Ir", "Ir", "W", "Ir", "Ir", "Ir", "W"], "cartesian_positions_angstrom": [[-3.091, 3.59, -14.867], [-0.765, 4.932, -14.976], [-0.761, 2.244, -14.976], [1.57, 3.59, -14.971], [0.003, 3.586, -12.738], [0.01, 0.867, -12.757], [-2.296, 2.262, -12.752], [2.31, 2.262, -12.749], [1.606, 2.646, -10.297], [0.011, 0.063, -10.296], [-1.617, 2.666, -10.295], [0.0, 3.584, -9.8], [3.107, 3.586, -9.626], [1.551, 0.896, -9.602], [-0.001, 3.586, -7.815], [-1.552, 0.895, -7.752], [-3.106, 3.587, -7.739], [1.539, 2.701, -7.17], [-1.538, 2.695, -7.17], [-0.001, 5.362, -7.17], [-1.545, 2.693, -5.274], [-0.002, -0.008, -5.274], [1.548, 2.694, -5.274], [1.552, 0.895, -4.684], [-1.554, 0.898, -4.681], [0.001, 3.586, -4.669], [1.553, 0.897, -2.781], [-1.553, 0.897, -2.781], [0.0, 3.586, -2.781], [-1.553, 2.69, -2.193], [0.0, 0.0, -2.193], [1.553, 2.69, -2.193], [-1.553, 2.69, -0.294], [0.0, 0.0, -0.294], [1.553, 2.69, -0.294], [1.553, 0.897, 0.294], [-1.553, 0.897, 0.294], [0.0, 3.586, 0.294], [1.553, 0.897, 2.193], [-1.553, 0.897, 2.193], [0.0, 3.586, 2.193], [-1.553, 2.69, 2.781], [0.0, 0.0, 2.781], [1.553, 2.69, 2.781], [-1.553, 2.692, 4.678], [-0.001, -0.001, 4.678], [1.555, 2.689, 4.678], [1.551, 0.896, 5.274], [-1.553, 0.899, 5.274], [0.002, 3.586, 5.274], [3.106, 3.59, 7.17], [1.551, 0.896, 7.17], [0.003, 3.586, 7.17], [-1.552, 2.695, 7.762], [1.556, 2.688, 7.762], [-0.004, -0.0, 7.762], [-1.551, 2.665, 9.66], [0.021, 0.014, 9.66], [1.531, 2.702, 9.662], [3.101, 3.57, 10.213], [-3.087, 3.59, 10.214], [-0.013, 3.602, 10.214], [3.108, 1.789, 12.214], [-3.808, 3.174, 12.286], [-1.558, 1.708, 12.29], [0.713, 3.182, 12.289], [3.912, 3.106, 14.422], [-0.815, 3.126, 14.421], [1.556, 1.824, 14.427], [1.55, 4.48, 14.444], [0.78, 0.45, 16.688], [-1.55, 1.778, 16.694], [0.765, 3.138, 16.689], [-1.549, 4.478, 16.687], [-0.774, 0.449, 18.917], [-0.778, 3.126, 18.917], [1.539, 1.788, 18.901], [1.546, 4.477, 18.929]]}}], "run_times": ["structure search with the learned potential PET-MAD, 2 runs (78 to 164 atoms): 383 to 747 s each on 16 vCPUs (AMD EPYC).", "r²SCAN relaxation in our DFT code (78 atoms): 200 s on 16 vCPUs (Intel Xeon).", "r²SCAN single point in our DFT code (78 atoms): 396 s on 16 vCPUs (Intel Xeon)."]}